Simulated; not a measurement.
{"formula": "Bi2O3", "space_group": "P2_1/c", "property": "relaxed structure and ground state", "method": {"name": "r²SCAN+D4", "program": "dft", "in_general": "The crystal is relaxed with density functional theory in a plane-wave PAW code, using r²SCAN+D4, with spin. That is r²SCAN, a meta-GGA functional, with the D4 correction for dispersion forces. DFT starts from a learned potential's guess (PET-MAD or PET-OMat) where that lies near the starting structure, and from the starting structure too where the guess goes far. A few collinear magnetic orders are tried wherever a moment survives, and the relaxation keeps the starting symmetry unless such an order lowers it. All this is at 0 K, for perfectly ordered crystals, without zero-point energy, spin–orbit coupling or a Hubbard U. D4 adds an attraction between pairs of atoms, whose strength goes by their elements, their numbers of neighbours and their estimated charges, and a term for triples. For many elements the pairs' strength can change abruptly with the number of neighbours, which put steps of up to 40 meV per atom in the energies of their measured crystals as we scaled the cells. Such steps turned up with Be, Na, Mg, K, Ca, Cr, Mn, Fe, Co, Ni, Rb, Sr, Tc, Ru, Pd, In, Sn, Cs, Ba, Eu, Re, Os, Tl and Pb, though seldom with some of them. Smaller ones, of up to about 7 meV per atom, also turned up with some of the other elements, most often Mo and W.", "caveats": ["Spin–orbit coupling, which is left out, may narrow this gap. In our tests on 266 insulators with bismuth, pooled over methods from PBE and r²SCAN to hybrids and G₀W₀, it took 0.45 eV off the gap in the median, and up to 1.7."]}, "structure": {"cell": {"a": 5.861, "b": 8.125, "c": 7.471, "beta": 112.83}, "sites": [["Bi", "4e", 0.0231, 0.1845, 0.3635], ["Bi", "4e", 0.4591, 0.5436, 0.7231], ["O", "4e", 0.231, 0.5302, 0.9899], ["O", "4e", 0.2651, 0.5483, 0.3739], ["O", "4e", 0.2769, 0.1983, 0.2082]], "relaxed_in": "r²SCAN+D4", "starting_structure": "a measured one from the Crystallography Open Database", "before_relaxation": {"space_group": "P2_1/c", "cell": {"a": 5.844, "b": 8.157, "c": 7.503, "beta": 112.97}, "sites": [["Bi", "4e", 0.0227, 0.1837, 0.3615], ["Bi", "4e", 0.4599, 0.5426, 0.7238], ["O", "4e", 0.232, 0.5283, 0.9894], ["O", "4e", 0.2649, 0.5477, 0.3728], ["O", "4e", 0.2771, 0.1957, 0.2074]]}}, "values": {"volume_Å3_per_atom": 16.4, "density_g_per_cm3": 9.44, "formation_energy_eV_per_atom": -1.336, "band_gap_eV": 2.71, "least_direct_gap_eV": 2.93, "magnetic_order": "none"}, "measured": ["Measured at an unlisted temperature: a = 5.844 Å, b = 8.157 Å, c = 7.503 Å and β = 112.97° (Ivanov et al., Powder Diffraction 16, 227, 2001; COD 1526458). The relaxed volume is 0.4% smaller. In the measured cell, the relaxed fractional coordinates put every atom within 0.03 Å of its measured place."], "notes_on_the_results": {"notes": ["Relaxed Bi₂O₃: space group P2_1/c, 20 atoms in the primitive cell, 16.40 Å³ per atom, 9.44 g/cm³", "Neighbours: Bi1 has 5 O (3 at 2.13 to 2.22 and 2 at 2.50 to 2.60 Å). Bi2 has 6 O at 2.15 to 2.80 Å. O1 has 4 Bi at 2.13 to 2.80 Å. O2 has 3 Bi (1 at 2.15, 1 at 2.21 and 1 at 2.41 Å). O3 has 4 Bi (2 at 2.22, 1 at 2.54 and 1 at 2.60 Å, the nearest two 110° apart). The shortest Bi–Bi distance is 3.45 Å.", "Formation energy: −1.336 eV per atom, from rhombohedral Bi (space group R-3m) and O₂ molecules.", "Magnetism: no moments survive from a start with parallel spins.", "Band gap (r²SCAN+D4): 2.71 eV, indirect, from a point near k = (0.14, 0, −0.52) to Γ. The least direct gap is 2.93 eV, at a point near k = (0.28, 0, 0.26). Spin–orbit coupling, which is left out, may narrow this gap. In our tests on 266 insulators with bismuth, pooled over methods from PBE and r²SCAN to hybrids and G₀W₀, it took 0.45 eV off the gap in the median, and up to 1.7. Here k is in the reciprocal axes of the conventional cell."]}, "run_times": {"this_calculation": ["r²SCAN+D4 single point (20 atoms, 36 k-points, spin-polarised): 91 s on 4 vCPUs (Intel Xeon).", "r²SCAN+D4 single point (20 atoms, 120 k-points): 15 s on 16 vCPUs (Intel Xeon).", "r²SCAN+D4 relaxation (20 atoms, 36 k-points, 7 steps): 19 s on 16 vCPUs (AMD EPYC).", "r²SCAN+D4 single point with band energies, 2 runs (20 atoms, 36 k-points): 7 s (bands at 36 k-points) and 12 s (bands at 89 k-points) on 16 vCPUs (AMD EPYC).", "Together these used 20 vCPU-minutes."]}}